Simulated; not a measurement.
{"formula": "NaZnF3", "space_group": "Pnma", "property": "relaxed structure and formation energy", "method": {"name": "r²SCAN", "program": "dft", "known_error": "On oxides and halides in our tests, it missed measured formation enthalpies by 0.07 eV per atom and volumes by 1% on average. Its competing phases and elements may have used one too. Put on one zero, their energies agreed within 0.13 meV per atom in nine of ten, but about one magnetic run in fifty ended in another state."}, "notes": ["A learned potential took the relaxation's first steps, and DFT finished it. No distortion of lower symmetry was looked for, except any that an order of spins or orbitals brings, so the crystal may be unstable against one.", "The hull is built from a list of measured and predicted phases of these elements, in the same method. Most of those were relaxed by a learned potential and then loosely by DFT, which in a few left the potential's cell as it was.", "A label such as F1 counts that element's sites, in the structure's order.", "The formation energy is relative to bcc Na, hcp Zn and F₂ molecules.", "The gap of a halide in r²SCAN is typically 25 to 35% too narrow, by our tests."], "values": {"formation_energy_eV_per_atom": -2.77, "energy_above_hull_meV_per_atom": 0, "cohesive_energy_eV_per_atom": 3.81, "band_gap_eV": 4.64, "gap_is_direct": true, "least_direct_gap_eV": 4.64, "density_g_per_cm3": 4.18, "volume_Å3_per_atom": 11.56, "magnetic_order": "none", "dimensions_of_bonding": 3, "is_polar": false, "nearest_neighbours_Å": {"Zn–F": 2.03, "Na–F": 2.27}, "neighbours": {"Na": "8 F at 2.27 to 2.74 Å [1 more F at 3.22 Å]", "Zn": "6 F at 2.03 Å [ZnF₆ octahedron]", "F1": "2 Zn at 2.03 Å (144° apart) and 2 Na at 2.27 and 2.33 Å", "F2": "2 Zn at 2.03 Å (146° apart) and 3 Na (1 at 2.29, 1 at 2.52 and 1 at 2.74 Å)"}, "shortest_distances_of_other_pairs_Å": {"Na–Zn": 3.12, "Na–Na": 3.74, "Zn–Zn": 3.86}, "lowest_mixture_of_other_formulas": [{"formula": "Na2ZnF4", "space_group": "Pbam", "share_of_atoms": 0.7, "formation_energy_eV_per_atom": -2.827, "structure_is_by_analogy": true}, {"formula": "ZnF2", "space_group": "P4_2/mnm", "share_of_atoms": 0.3, "formation_energy_eV_per_atom": -2.591, "structure_is_from": "the Materials Project"}], "energy_above_that_mixture_meV_per_atom": -14}, "measured": ["Measured at 293 K: a = 5.579 Å, b = 7.765 Å and c = 5.409 Å (Lütgert and Babel, Zeitschrift für anorganische und allgemeine Chemie 616, 133, 1992; COD 1546378). The relaxed volume is 1.3% smaller. In the measured cell, the relaxed fractional coordinates put every atom within 0.06 Å of its measured place.", "Measured: formation enthalpy -1341 kJ/mol (powder, 298 K, quantitative DTA of the reaction NaF + ZnF2).", "Measured: formation enthalpy -1344 kJ/mol (powder, 298 K, solution calorimetry in nitric acid).", "Measured: volume 11.72 Å³/atom (293 K, diffraction)."], "structure": {"cell": {"a": 5.584, "b": 7.719, "c": 5.364}, "sites": [["Na", "4c", 0.0613, 0.25, 0.4821], ["Zn", "4a", 0, 0, 0], ["F", "4c", 0.4606, 0.25, 0.6087], ["F", "8d", 0.1997, 0.5568, 0.6954]], "relaxed_in": "r²SCAN", "before_relaxation": {"source": "a measured one from the Crystallography Open Database", "space_group": "Pnma", "cell": {"a": 5.579, "b": 7.765, "c": 5.409}, "sites": [["Na", "4c", 0.0535, 0.25, 0.4866], ["Zn", "4a", 0, 0, 0], ["F", "4c", 0.464, 0.25, 0.6001], ["F", "8d", 0.1977, 0.5518, 0.7012]]}}, "notes_on_the_results": {"notes": ["Through its 8 F, Na shares faces with 2 Zn, edges with 4 Na and 4 Zn, and corners with 6 Na and 2 Zn. Through its 6 F, Zn shares faces with 2 Na, edges with 4 Na, and corners with 2 Na and 6 Zn (Zn–F–Zn 144 to 146°).", "Another structure of this formula, one built by analogy with a form of NaCdF₃, in space group R3c, lies 12 meV per atom above the crystal.", "The relaxed crystal is itself among the listed phases, one from the Materials Project, and the Materials Project or the COD lists a sample in its space group.", "No moments survive from a start with parallel spins.", "The band gap is direct, at Γ."]}, "run_times": {"relaxation_and_ground_state": ["r²SCAN single point, 2 runs (20 atoms): 13 s (36 k-points, spin-polarised) and 13 s (180 k-points) on 4 vCPUs (AMD EPYC).", "r²SCAN relaxation (20 atoms, 36 k-points, 5 steps): 12 s on 4 vCPUs (AMD EPYC).", "r²SCAN single point with band energies (20 atoms, 36 k-points, bands at 72 k-points): 6 s on 16 vCPUs (AMD EPYC).", "r²SCAN single point with band energies (20 atoms, 36 k-points, bands at 28 k-points): 10 s on 4 vCPUs (AMD EPYC).", "Together these used 4.8 vCPU-minutes."]}}